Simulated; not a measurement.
{"formula": "BaYCuTe3", "space_group": "Cmcm", "property": "relaxed structure and formation energy", "method": {"name": "r²SCAN+rVV10", "program": "dft"}, "notes": ["A learned potential took the relaxation's first steps, and DFT finished it. No distortion of lower symmetry was looked for, except any that an order of spins or orbitals brings, so the crystal may be unstable against one.", "The values with spin–orbit coupling rest on a further run, with no atom moved. All the others leave it out.", "The hull is built from a list of measured and predicted phases of these elements, in the same method. Most of those were relaxed by a learned potential and then loosely by DFT, which in a few left the potential's cell as it was.", "In our tests the cohesive energies of 22 transition metals missed by 0.4 eV per atom on average, and a compound carries its elements' errors in proportion.", "A label such as Te1 counts that element's sites, in the structure's order.", "The formation energy is relative to bcc Ba, hcp Y (ferromagnetic in r²SCAN+rVV10, unlike the real metal; the moments lower that metal by about 40 meV per Y atom), fcc Cu and trigonal Te.", "r²SCAN+rVV10 puts Cu's and Ag's filled d levels too high, so such a compound's gap is typically 0.6 to 1.1 eV too narrow, and can close.", "With spin–orbit coupling a gap in r²SCAN+rVV10 is usually too narrow, so it needn't be nearer the real one than the gap without."], "caution": "Some of these results are doubtful; see the notes after them.", "values": {"formation_energy_eV_per_atom": -1.482, "energy_above_hull_meV_per_atom": 0, "cohesive_energy_eV_per_atom": 4.52, "band_gap_eV": 0.75, "gap_is_direct": false, "least_direct_gap_eV": 1.09, "density_g_per_cm3": 6.03, "volume_Å3_per_atom": 30.86, "magnetic_order": "none", "formation_energy_with_spin_orbit_eV_per_atom": -1.473, "band_gap_with_spin_orbit_eV": 0.56, "least_direct_gap_with_spin_orbit_eV": 0.92, "dimensions_of_bonding": 3, "is_polar": false, "nearest_neighbours_Å": {"Cu–Te": 2.64, "Y–Te": 3.02, "Ba–Te": 3.46}, "neighbours": {"Ba": "8 Te (2 at 3.46, 4 at 3.50 and 2 at 3.90 Å) and 2 Cu at 3.90 Å", "Y": "6 Te (2 at 3.02 and 4 at 3.08 Å) [YTe₆ octahedron]", "Cu": "4 Te (2 at 2.64 and 2 at 2.68 Å) [CuTe₄ tetrahedron]", "Te1": "2 Cu at 2.68 Å (111° apart), 2 Y at 3.02 Å and 2 Ba at 3.46 Å", "Te2": "1 Cu at 2.64 Å, 2 Y at 3.08 Å and 3 Ba (2 at 3.50 and 1 at 3.90 Å)"}, "shortest_distances_of_other_pairs_Å": {"Y–Cu": 3.63}, "lowest_mixture_of_other_formulas": [{"formula": "BaY2Te4", "space_group": "Pnma", "share_of_atoms": 0.583, "formation_energy_eV_per_atom": -1.85, "structure_is_from": "the Materials Project"}, {"formula": "Cu7Te4", "space_group": "P-3m1", "share_of_atoms": 0.229, "formation_energy_eV_per_atom": -0.071, "structure_is_from": "OQMD"}, {"formula": "BaTe", "space_group": "Fm-3m", "share_of_atoms": 0.167, "formation_energy_eV_per_atom": -2.114, "structure_is_from": "the Materials Project"}, {"formula": "Cu", "share_of_atoms": 0.021}], "energy_above_that_mixture_meV_per_atom": -35}, "measured": ["Measured at an unlisted temperature: a = 4.401 Å, b = 14.706 Å and c = 11.287 Å (Yang and Ibers, Journal of Solid State Chemistry 147, 366, 1999; COD 1522271). The relaxed volume is 1.4% larger. In the measured cell, the relaxed fractional coordinates put every atom within 0.03 Å of its measured place.", "Measured: volume 30.44 Å³/atom (diffraction)."], "structure": {"cell": {"a": 4.41, "b": 14.789, "c": 11.354}, "sites": [["Ba", "4c", 0, 0.2507, 0.25], ["Y", "4a", 0, 0, 0], ["Cu", "4c", 0, 0.5333, 0.25], ["Te", "4c", 0, 0.9306, 0.25], ["Te", "8f", 0, 0.3625, 0.5613]], "relaxed_in": "r²SCAN+rVV10", "before_relaxation": {"source": "a calculated one from the Open Quantum Materials Database", "space_group": "Pnma", "cell": {"a": 11.448, "b": 4.432, "c": 14.917}, "sites": [["Ba", "4c", 0.238, 0.25, 0.0011], ["Y", "4c", 0.4874, 0.25, 0.2471], ["Cu", "4c", 0.2548, 0.25, 0.717], ["Te", "4c", 0.07, 0.25, 0.6099], ["Te", "4c", 0.2398, 0.25, 0.3202], ["Te", "4c", 0.4481, 0.25, 0.6163]]}}, "notes_on_the_results": {"notes": ["The crystal's relaxation began in space group Pnma with 24 atoms in the primitive cell, and ended within 0.03 Å of the higher symmetry of space group Cmcm.", "Through its 8 Te, Ba shares faces with 2 Ba, edges with 4 Ba, 6 Y and 3 Cu, and corners with 4 Y and 4 Cu. Through its 6 Te, Y shares edges with 6 Ba, 2 Y and 4 Cu, and corners with 4 Ba and 2 Y (Y–Te–Y 140°). Through its 4 Te, Cu shares edges with 3 Ba and 4 Y, and corners with 4 Ba and 2 Cu (Cu–Te–Cu 111°).", "Another structure of this formula, one built by analogy with a form of BaLaCuTe₃, in space group Pnma, lies 1 meV per atom above the crystal, which counts as a tie, and has nearly the same volume.", "The relaxed crystal is itself among the listed phases, one from the Materials Project, and the Materials Project or the COD lists a sample in its space group.", "No moments survive from a start with parallel spins.", "The band gap is indirect, from Γ to the zone-boundary point k = (0, 1, 0). The least direct gap lies at the zone-boundary point k = (0, 1, 0). Here k is in the reciprocal axes of the conventional cell."], "on_the_method": {"known_error": "On compounds with a large volume per atom in our tests, it missed measured formation enthalpies by 0.06 eV per atom and volumes by 1.7% on average. Its competing phases and elements may have used any of our builds. Put on one zero, their energies agreed within 0.13 meV per atom in nine of ten, but about one magnetic run in fifty ended in another state."}}, "run_times": {"relaxation_and_ground_state": ["The learned potential PET-MAD, first guess at the structure, which DFT may not use (24 atoms): 12 s on 4 vCPUs (Intel Xeon).", "r²SCAN+rVV10 single point, 4 runs: from 20 s (12 atoms, 48 k-points) to 72 s (24 atoms, 12 k-points, spin-polarised) on 4 vCPUs (Intel Xeon), summing to 2.4 min.", "r²SCAN+rVV10 single point, 2 runs: 12 s (12 atoms, 160 k-points) and 21 s (24 atoms, 64 k-points) on 16 vCPUs (Intel Xeon).", "r²SCAN+rVV10 relaxation, 4 runs: from 11 s (12 atoms, 81 k-points, 2 steps) to 42 s (24 atoms, 32 k-points, 6 steps) on 16 vCPUs (Intel Xeon), summing to 1.9 min.", "r²SCAN+rVV10 single point with band energies, 2 runs (12 atoms, 80 k-points): 7 s (bands at 17 k-points) and 21 s (bands at 82 k-points) on 16 vCPUs.", "r²SCAN+rVV10+SOC single point with band energies, 2 runs (12 atoms, 48 k-points): 21 s (bands at 10 k-points) and 44 s (with a search for the band edges over many further k-points) on 16 vCPUs (Intel Xeon).", "Together these used 74 vCPU-minutes."]}}